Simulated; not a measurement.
{"formula": "GdAlO3", "space_group": "Pnma", "property": "surface energy and band edges", "of": {"face": "(1 0 0)", "termination": "2 O, with Gd at 0.93 Å, Al2O2 at 1.14 Å, Gd at 1.35 Å, 2 O at 2.28 Å, 2 O at 2.65 Å, Gd at 3.58 Å and Al2O at 3.77 Å beneath it as cut"}, "method": {"name": "r²SCAN on a slab, with HSE06 for the band edges that are marked so", "program": "dft", "known_error": "Magnets with a gap are untested, and on ten faces of other crystals ionisation energies were on average 0.8 eV too low in r²SCAN and 0.4 eV off in HSE06, and up to 1.7 and 1.1 too low."}, "notes": ["The slab was started in the crystal's magnetic order, and no other was tried at the face.", "The band edges are the crystal's own, and leave out the face's states in the gap.", "The moments are sizes, for each element's outermost atoms, however deep those lie. Each is within a sphere whose radius is about 0.4 of its atom's shortest bond, so a change in that bond at the face changes the value by that alone.", "The cut breaks 20.5 Gd–O (2.40 to 2.98 Å) and 10.2 Al–O (1.91 Å) bonds per nm², for the two new faces together.", "The slab's atoms weren't shaken in DFT, so any distortion that orders the orbitals at the face may have been missed. In our tests with a U on six faces whose ions have a choice of orbitals, shaking lowered two surface energies, by 12 and 23%.", "The slab is bare and stoichiometric. A learned potential (PET-OMat, with Tb for Gd) chose its cut and starting positions, from which r²SCAN relaxed it, with its middle held. A reconstruction may have been missed.", "The remaining notes are on the crystal's structure and ground state.", "The gap in r²SCAN is typically 20 to 30% too narrow, by our tests.", "r²SCAN can choose the wrong magnetic order, or give one to a crystal that really has none."], "values": {"surface_energy_J_per_m2": 1.68, "ionisation_energy_eV": 7.0, "electron_affinity_eV": 2.17, "ionisation_energy_hse06_eV": 7.73, "electron_affinity_hse06_eV": 0.89, "gap_at_face_eV": 3.92, "filled_surface_states_above_valence_top_eV": 0.49, "empty_surface_states_below_conduction_bottom_eV": 0.41, "tensile_surface_stress_averaged_over_directions_N_per_m": 1.8, "outer_atoms_move_out_from_slab_middle_A": {"O": -0.2}, "moment_within_spheres_of_topmost_atoms_μB": {"Gd": 6.83}, "their_moment_within_spheres_in_the_crystal_μB": {"Gd": 6.86}}, "structure": {"cell": {"a": 5.307, "b": 7.444, "c": 5.247}, "sites": [["Gd", "4c", 0.0397, 0.25, 0.491], ["Al", "4a", 0, 0, 0], ["O", "4c", 0.4849, 0.25, 0.5742], ["O", "8d", 0.2147, 0.5394, 0.7152]], "relaxed_in": "r²SCAN", "starting_structure": "a measured one from the Crystallography Open Database", "slab": {"atoms": 60, "thickness_A": 15.9, "surface_cell": {"a": 5.25, "b": 7.44, "gamma": 90.0}}}, "ground_state": {"method": "r²SCAN", "program": "dft", "energy_above_hull_meV_per_atom": 0, "magnetic_order": "antiferromagnetic"}, "run_times": {"this_property": ["The learned potential PET-OMat, first guess at the structure, which DFT may not use (20 atoms): 8 s on 4 vCPUs (Intel Xeon).", "The learned potential PET-OMat, screening and relaxations of candidate slabs, 5 runs: from 51 s (at most 96 atoms, 1 face) to 5.7 min (at most 96 atoms, 10 faces) on 16 vCPUs, summing to 15 min.", "r²SCAN relaxation in a fixed cell, 6 runs (spin-polarised, cell with vacuum): from 2.5 min (40 atoms, 12 k-points, 7 steps) to 1.7 h (80 atoms, 9 k-points, 26 steps) on 16 vCPUs, summing to 3.3 h.", "r²SCAN single point, 12 runs (spin-polarised): from 54 s (40 atoms, 12 k-points, cell with vacuum) to 3.2 h (60 atoms, 121 k-points, cell with vacuum) on 16 vCPUs, summing to 4.0 h.", "r²SCAN single point, 4 runs (spin-polarised): from 69 s (20 atoms, 60 k-points) to 2.8 min (40 atoms, 6 k-points, cell with vacuum) on 4 vCPUs (Intel Xeon), summing to 6.7 min.", "r²SCAN single point with band energies, 3 runs (spin-polarised, cell with vacuum): from 4.0 min (60 atoms, 12 k-points, bands at 22 k-points) to 61 min (120 atoms, 9 k-points, bands at 20 k-points) on 16 vCPUs, summing to 76 min.", "r²SCAN single point with band energies, 2 runs (20 atoms, bands at 1 k-point, spin-polarised): 49 s (24 k-points) and 58 s (32 k-points) on 4 vCPUs (Intel Xeon).", "HSE06 single point with band energies (20 atoms, 24 k-points, bands at 4 k-points, spin-polarised): 2.6 min on 16 vCPUs (AMD EPYC).", "HSE06 single point, 2 runs (40 atoms, 6 k-points, spin-polarised, cell with vacuum): 12 to 23 min each on 16 vCPUs.", "HSE06 single point (80 atoms, 4 k-points, spin-polarised, cell with vacuum): 79 min on 32 vCPUs (Intel Xeon).", "Together these used 193 vCPU-hours.", "These runs were for 4 cuts of its faces together."]}}